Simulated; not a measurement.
{"formula": "NiGaCrO4", "space_group": "Imma", "property": "refractive index and optical absorption", "method": {"name": "r²SCAN+U by independent particles, moved to HSE06's gap, without excitons, local fields, phonons or spin–orbit coupling", "program": "dft", "known_error": "We have no test on magnets, and in our tests on 54 other crystals with direct gaps over 1.2 eV, it missed the refractive index measured below the gap by 3% on average."}, "notes": ["In a magnet one shift for all transitions is crude, and those within an ion's own shell, which colour many such crystals, are missing. Its magnetic order, with its orbitals, has less symmetry than the given structure, and so adds to any difference between polarisations. Domains, or warmth, would average that part out.", "The onsets share the error of HSE06's gap. In our tests on 44 magnetic insulators of 3d metals, HSE06 missed the measured gap, mostly an edge of absorption, by 0.7 eV on average, and was usually too wide.", "The remaining notes are on the crystal's structure and ground state.", "In our tests on oxides, the gap in r²SCAN with a U missed measured ones by 0.5 eV on average, and was about as often too wide as too narrow.", "r²SCAN+U can choose the wrong magnetic order, or give one to a crystal that really has none."], "caution": "The crystal's structure or ground state is in some doubt; see the notes after the results.", "structure": {"cell": {"a": 5.81, "b": 5.868, "c": 8.302}, "sites": [["Ni", "4c", 0.25, 0.25, 0.25], ["Ga", "4e", 0, 0.25, 0.6323], ["Cr", "4a", 0, 0, 0], ["O", "8h", 0, 0.0069, 0.2386], ["O", "8i", 0.2362, 0.25, -0.0003]], "relaxed_in": "r²SCAN+U (U = 2.4 eV on Ni and 1 eV on Cr)", "starting_structure": "a calculated one from the Alexandria database"}, "values": {"refractive_index_at_long_wavelengths": 2.02, "electronic_permittivity": 4.09, "refractive_index_at_589_nm": 2.06, "refractive_index_at_589_nm_by_polarisation": {"along a": 2.04, "along b": 2.07, "along c": 2.08}, "birefringence_at_long_wavelengths": 0.035, "birefringence_at_589_nm": 0.039, "abbe_number": 34, "onset_of_direct_absorption_at_1_per_μm_eV": 4.61, "onset_above_band_gap_eV": 0.68, "onset_of_direct_absorption_at_10_per_μm_eV": 5.31, "direct_absorption_at_589_nm_per_μm": 0, "efficiency_of_an_ideal_solar_cell_0.5_μm_thick_by_direct_absorption_percent": 0.0}, "ground_state": {"method": "r²SCAN+U", "program": "dft", "energy_above_hull_meV_per_atom": 5, "magnetic_order": "antiferromagnetic"}, "notes_on_the_results": {"notes": ["Every transition is moved up by 1.31 eV, which makes the least direct gap 3.98 eV, as in HSE06. The band gap in HSE06 is 3.93 eV, and without phonons nothing is absorbed between the two.", "The transition across r²SCAN+U's least direct gap is forbidden or nearly so: its Kane energy 2|p|²/m is under 0.01 eV. The first transition at that point whose mean Kane energy is 1 eV or more lies 1.90 eV higher.", "Direct absorption that is under 1 per μm, but can still matter in a thick piece, begins at the least direct gap of 3.98 eV.", "Some polarisation reaches 1 per μm at 4.55 eV, and at 4.78 eV all of them do, a spread of 0.23 eV. By axis, it is first reached at 4.55 eV along a, 4.69 eV along b and 4.78 eV along c. In between, the strongest absorption falls back to 2.0 per μm, at 4.77 eV.", "Up to 11 eV, the mean ε₂, smoothed by 0.1 eV, has a peak of 5.6 at 8.3 eV.", "The remaining notes are on the crystal's structure and ground state.", "The crystal lies 5 meV per atom above another structure of this formula, one from OQMD in space group P4_122."]}, "run_times": {"this_property": ["HSE06 single point with band energies (28 atoms, 24 k-points, bands at 4 k-points, spin-polarised): 49 s on 16 vCPUs (AMD EPYC).", "r²SCAN+U single point with independent-particle optics (28 atoms, 150 k-points, 75-point k-mesh for the optics, 247 bands, k·p interpolation between the k-points, spin-polarised): 1.7 min on 16 vCPUs (AMD EPYC).", "r²SCAN+U single point with independent-particle optics (28 atoms, 150 k-points, 1 k-point for the optics, 80 empty bands, spin-polarised): 2.2 min on 16 vCPUs (AMD EPYC).", "Together these used 75 vCPU-minutes."]}}